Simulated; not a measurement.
{"series": "Permittivity and gap: perovskite SrTiO₃ with 1 M for Ti in 4 formula units, as a (001) film at −3% biaxial strain", "what_changes": "M", "about": "These values are gathered from the members' own records, and the series may have further members that aren't given here. A pair of members is compared in the methods that have both. The methods disagree on it if two put it in opposite orders, each by more than any stated margin, and it's otherwise too close to tell if one is within that margin. Signs are counted likewise. A percentage is null where the mean size is within the margin. Agreement between methods doesn't show that they're right.", "quantities": [{"quantity": "1000 over the static permittivity normal to the film", "methods_and_checks": ["DFT in VASP at 0 K, in small ordered cells, from structures that the learned potential PET-MAD proposed. Each functional has its own relaxations. A ferroelectric cell's permittivity is that of one frozen domain. So a dopant or strain that makes it more polar can lower it here, and yet raise it at room temperature, by bringing the Curie point nearer. No such permittivity has a check against measurements. Of the checks against measurements that bear on such cells, r²SCAN+rVV10 passed 2 and missed 4, as the members' records say. It missed the check of changes with doping and alloying. A doped cell is one arrangement in one shape of cell, either of which can decide the sign of a change. Undoped SrTiO₃ is slightly ferroelectric here in r²SCAN+rVV10 and PBEsol, but not in the LDA, so a change that undoes this can raise its permittivity. The real crystal isn't polar even when cold, because of its ions' quantum motion, which is left out here."], "members": [{"member": "Hf", "note": "By formal charges, its ions' shifts give a polarisation in µC/cm² of 13.1 in r²SCAN+rVV10, 13.7 in PBEsol and 12.2 in the LDA. Its own record lists a doubt.", "r²SCAN+rVV10": 25.4, "PBEsol": 24.3, "LDA": 25.2}, {"member": "Zr", "note": "By formal charges, its ions' shifts give a polarisation in µC/cm² of 14 in r²SCAN+rVV10, 14.4 in PBEsol and 12.8 in the LDA. Its own record lists a doubt.", "r²SCAN+rVV10": 24.6, "PBEsol": 23.2, "LDA": 25.0}], "agreement": {"margin": 0.4, "all methods": {"on_each_member's_sign": {"agree": 2, "disagree": 0}, "on_each_pair's_order": {"agree": 0, "disagree": 0, "too_close_to_tell": 1}}, "PBEsol against r²SCAN+rVV10": {"on_each_member's_sign": {"agree": 2, "disagree": 0}, "on_each_pair's_order": {"agree": 1, "disagree": 0}, "mean_difference": -1.25, "mean_absolute_difference_as_percent_of_the_mean_size": 5.0, "mean_absolute_difference_in_changes_between_members_as_percent_of_their_mean_size": 37.5}, "LDA against r²SCAN+rVV10": {"on_each_member's_sign": {"agree": 2, "disagree": 0}, "on_each_pair's_order": {"agree": 0, "disagree": 0, "too_close_to_tell": 1}, "mean_difference": 0.1, "mean_absolute_difference_as_percent_of_the_mean_size": 1.2, "mean_absolute_difference_in_changes_between_members_as_percent_of_their_mean_size": 75.0}}}, {"quantity": "1000 over the mean static permittivity", "methods_and_checks": ["DFT in VASP at 0 K, in small ordered cells, from structures that the learned potential PET-MAD proposed. Each functional has its own relaxations. A ferroelectric cell's permittivity is that of one frozen domain. So a dopant or strain that makes it more polar can lower it here, and yet raise it at room temperature, by bringing the Curie point nearer. No such permittivity has a check against measurements. Of the checks against measurements that bear on such cells, r²SCAN+rVV10 passed 2 and missed 4, as the members' records say. It missed the check of changes with doping and alloying. A doped cell is one arrangement in one shape of cell, either of which can decide the sign of a change. Undoped SrTiO₃ is slightly ferroelectric here in r²SCAN+rVV10 and PBEsol, but not in the LDA, so a change that undoes this can raise its permittivity. The real crystal isn't polar even when cold, because of its ions' quantum motion, which is left out here."], "members": [{"member": "Hf", "note": "By formal charges, its ions' shifts give a polarisation in µC/cm² of 13.1 in r²SCAN+rVV10, 13.7 in PBEsol and 12.2 in the LDA. Its own record lists a doubt.", "r²SCAN+rVV10": 18.5, "PBEsol": 16.0, "LDA": 19.3}, {"member": "Zr", "note": "By formal charges, its ions' shifts give a polarisation in µC/cm² of 14 in r²SCAN+rVV10, 14.4 in PBEsol and 12.8 in the LDA. Its own record lists a doubt.", "r²SCAN+rVV10": 17.5, "PBEsol": 14.9, "LDA": 18.6}], "agreement": {"margin": 0.4, "all methods": {"on_each_member's_sign": {"agree": 2, "disagree": 0}, "on_each_pair's_order": {"agree": 1, "disagree": 0}}, "PBEsol against r²SCAN+rVV10": {"on_each_member's_sign": {"agree": 2, "disagree": 0}, "on_each_pair's_order": {"agree": 1, "disagree": 0}, "mean_difference": -2.55, "mean_absolute_difference_as_percent_of_the_mean_size": 14.2, "mean_absolute_difference_in_changes_between_members_as_percent_of_their_mean_size": 10.0}, "LDA against r²SCAN+rVV10": {"on_each_member's_sign": {"agree": 2, "disagree": 0}, "on_each_pair's_order": {"agree": 1, "disagree": 0}, "mean_difference": 0.95, "mean_absolute_difference_as_percent_of_the_mean_size": 5.3, "mean_absolute_difference_in_changes_between_members_as_percent_of_their_mean_size": 30.0}}}, {"quantity": "the permittivity between fields of ±1 MV/cm normal to the film", "methods_and_checks": ["DFT in VASP at 0 K, in small ordered cells, from structures that the learned potential PET-MAD proposed. Each functional has its own relaxations. Of the checks against measurements that bear on such cells, r²SCAN+rVV10 passed none and missed 1, as the members' records say. A doped cell is one arrangement in one shape of cell, either of which can decide the sign of a change."], "members": [{"member": "Hf", "note": "Its own record lists a doubt.", "r²SCAN+rVV10": 39.4, "PBEsol": 41.1, "LDA": 39.8}, {"member": "Zr", "note": "Its own record lists a doubt.", "r²SCAN+rVV10": 40.8, "PBEsol": 42.8, "LDA": 40.2}], "agreement": {"margin": 1.2, "all methods": {"on_each_member's_sign": {"agree": 2, "disagree": 0}, "on_each_pair's_order": {"agree": 0, "disagree": 0, "too_close_to_tell": 1}}, "PBEsol against r²SCAN+rVV10": {"on_each_member's_sign": {"agree": 2, "disagree": 0}, "on_each_pair's_order": {"agree": 1, "disagree": 0}, "mean_difference": 1.85, "mean_absolute_difference_as_percent_of_the_mean_size": 4.6, "mean_absolute_difference_in_changes_between_members_as_percent_of_their_mean_size": 21.4}, "LDA against r²SCAN+rVV10": {"on_each_member's_sign": {"agree": 2, "disagree": 0}, "on_each_pair's_order": {"agree": 0, "disagree": 0, "too_close_to_tell": 1}, "mean_difference": -0.1, "mean_absolute_difference_as_percent_of_the_mean_size": 1.2, "mean_absolute_difference_in_changes_between_members_as_percent_of_their_mean_size": 71.4}}}, {"quantity": "the gap, in eV", "methods_and_checks": ["DFT in VASP at 0 K, in small ordered cells, from structures that the learned potential PET-MAD proposed. Each functional has its own relaxations, but for the hybrids and any G₀W₀, which are on the r²SCAN+rVV10 structures. Of the checks against measurements that bear on such cells, HSE06 passed 1 and missed none, as the members' records say. A doped cell is one arrangement in one shape of cell, either of which can decide the sign of a change."], "members": [{"member": "Hf", "note": "Its own record lists a doubt.", "r²SCAN+rVV10": 2.61, "PBEsol": 2.24, "LDA": 2.2, "HSE06": 3.76, "dielectric-dependent hybrid": 3.86}, {"member": "Zr", "note": "Its own record lists a doubt.", "r²SCAN+rVV10": 2.6, "PBEsol": 2.23, "LDA": 2.23, "HSE06": 3.75, "dielectric-dependent hybrid": 3.83}], "agreement": {"margin": 0.02, "all methods": {"on_each_member's_sign": {"agree": 2, "disagree": 0}, "on_each_pair's_order": {"agree": 0, "disagree": 1}}, "PBEsol against r²SCAN+rVV10": {"on_each_member's_sign": {"agree": 2, "disagree": 0}, "on_each_pair's_order": {"agree": 0, "disagree": 0, "too_close_to_tell": 1}, "mean_difference": -0.37, "mean_absolute_difference_as_percent_of_the_mean_size": 14.2, "mean_absolute_difference_in_changes_between_members_as_percent_of_their_mean_size": null}, "LDA against r²SCAN+rVV10": {"on_each_member's_sign": {"agree": 2, "disagree": 0}, "on_each_pair's_order": {"agree": 0, "disagree": 0, "too_close_to_tell": 1}, "mean_difference": -0.39, "mean_absolute_difference_as_percent_of_the_mean_size": 15.0, "mean_absolute_difference_in_changes_between_members_as_percent_of_their_mean_size": null}, "HSE06 against r²SCAN+rVV10": {"on_each_member's_sign": {"agree": 2, "disagree": 0}, "on_each_pair's_order": {"agree": 0, "disagree": 0, "too_close_to_tell": 1}, "mean_difference": 1.15, "mean_absolute_difference_as_percent_of_the_mean_size": 44.1, "mean_absolute_difference_in_changes_between_members_as_percent_of_their_mean_size": null}, "dielectric-dependent hybrid against r²SCAN+rVV10": {"on_each_member's_sign": {"agree": 2, "disagree": 0}, "on_each_pair's_order": {"agree": 0, "disagree": 0, "too_close_to_tell": 1}, "mean_difference": 1.24, "mean_absolute_difference_as_percent_of_the_mean_size": 47.6, "mean_absolute_difference_in_changes_between_members_as_percent_of_their_mean_size": null}}}]}